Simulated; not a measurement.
{"formula": "InAl3As4", "space_group": "P-43m", "property": "point defect", "of": {"defect": "C on As's site"}, "method": {"name": "r²SCAN supercell at one k-point, searched from several starting structures in PBEsol, corrected for its size, and set against HSE06's band edges, with the energies of the states that are stable or nearly so from a larger supercell of 96 atoms", "program": "VASP 6.6.1, with our DFT code for the band edges and the permittivity, and pydefect 0.10.1 for the correction", "known_error": "Twenty-four acceptors' levels were 0.26 eV from measured ones on average, and mostly too deep; formation energies were 0.5 eV off for Schottky and Frenkel pairs, nearly all in halides, and a like calculation of neutral oxygen vacancies was 0.8 eV off; those tests had no larger supercell, with which 21 acceptors' error fell from 0.22 to 0.16 eV."}, "notes": ["Charges from +1 to −1 were calculated, in a supercell of 48 atoms whose images lie 10.0 Å apart. There, at one mean-value k-point, away from Γ, VASP relaxed eleven defect structures with PBEsol, and then, with r²SCAN, the best at each charge that the defect held. A relaxation stops, often at its first step in the second functional, once it is predicted to gain under 4 meV more in the first or 8 meV in the second, and that gain is counted. One that runs out of steps may have up to 50 meV left. The size correction (after Kumagai and Oba) uses a static permittivity of 11.2.", "Only the nearest neighbours are listed, so longer bonds may be left out.", "The remaining notes are on the crystal's structure and ground state.", "The gap in r²SCAN is typically 20 to 30% too narrow, by our tests."], "caution": "Some of these results are doubtful; see the notes after them.", "values": {"host_band_gap_eV": 2.18, "stable_charges": [0, -1], "transition_levels": [{"charges": "0/-1", "above_valence_band_eV": 0.09, "below_conduction_band_eV": 2.09, "kind": "shallow acceptor"}], "formation_energy_with_fermi_level_at_valence_band_top_eV": {"0": 2.31, "-1": 2.4}, "formation_energy_with_fermi_level_in_mid_gap_eV": 1.31, "growth_for_these_energies": {"favours_the_defect": "most", "chemical_potentials_from_elements_at_0_K_eV": {"C": 0.0, "As": -0.78}, "in_equilibrium_with": ["the phases into which the crystal would decompose, in its place", "elemental C", "elemental In", "solid AlAs from the Materials Project"]}}, "structure": {"cell": {"a": 5.78}, "sites": [["In", "1a", 0, 0, 0], ["Al", "3c", 0, 0.5, 0.5], ["As", "4e", 0.2606, 0.2606, 0.2606]], "relaxed_in": "r²SCAN", "starting_structure": "an ordered model of a disordered alloy, made by putting other elements into a structure from the Materials Project or the Crystallography Open Database and relaxing it with the learned potential PET-OMat"}, "ground_state": {"method": "r²SCAN", "program": "our DFT code", "energy_above_hull_meV_per_atom": 11, "magnetic_order": "none"}, "notes_on_the_results": {"notes": ["Aligned by the mean electrostatic potential, HSE06's valence-band top lies 0.21 eV below r²SCAN's, and its conduction-band bottom 0.08 eV above r²SCAN's, whose gap is 1.88 eV with the supercell's settings. Unless it is said below, a deep level stays put while those edges move, so its depth changes by that edge's shift.", "With r²SCAN, VASP also relaxed the states that are stable or nearly so in a larger supercell, of 96 atoms whose images lie 14.2 Å apart, and corrected them likewise. That changed their energies by −0.03 eV at −1. The results include those changes, while the structures and any other state's energy are the first cell's. Counting from the valence-band top, the first cell alone gave (0/−1) shallow, about 0.087 eV from the valence-band top by a hydrogen-like model.", "The level (0/−1) is shallow: no deeper state of its hole was found by a search that began in PBEsol, and a hydrogen-like model with a calculated band mass of 0.8 free-electron masses binds it by roughly 0.087 eV.", "At a charge of −1, it has 3 Al at 2.01 Å and 1 In at 2.25 Å, where As had 3 Al at 2.47 Å and 1 In at 2.61 Å.", "These energies put the crystal 11 meV per atom above its competing phases of other formulas, which is within the functional's error, so it is taken as level with them, which narrows the chemical potentials' range or fixes them.", "With the Fermi level at the valence-band top, the formation energy is 3.90 eV at a charge of +1. By these runs that charge is never stable, and in a larger cell the defect may not keep it."]}, "run_times": {"this_property": ["Our DFT code, r²SCAN single point (8 atoms, 54 k-points): 5 s on 4 vCPUs (AMD EPYC).", "Our DFT code, HSE06 single point (8 atoms, 54 k-points): 14 s on 16 vCPUs (AMD EPYC).", "Our DFT code, r²SCAN single point with band energies (8 atoms, 5×5×5 k-mesh, bands at 4 k-points): 5 s on 4 vCPUs (AMD EPYC).", "Our DFT code, r²SCAN DFPT Γ-point phonons, permittivity and Born charges with their ground state (8 atoms, 5×5×5 k-mesh, further k-points of its own for the field's response): 29 s on 16 vCPUs (AMD EPYC).", "pydefect, finite-size charge corrections, 11 runs: 2 to 3 s each on 4 vCPUs (AMD EPYC), summing to 26 s.", "Its runs, timed or not, include those on the perfect crystal, and any on an element, but not those behind its hull of competing phases."]}}